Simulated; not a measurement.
{"formula": "C5H4Br2CuN", "space_group": "P2_1/c", "property": "Bader charges", "method": {"name": "r²SCAN+rVV10, with Bader's analysis of the density", "program": "our DFT code", "known_error": "In our tests on over 100 crystals, our DFT code's and VASP's mean charges of an element differed by 0.01 e in the median, and by about 0.3 e at most, in perchlorates, where our DFT code's match a calculation with all the electrons."}, "notes": ["Sites are numbered by element in the order of the structure's list, and are given only where an element's atoms differ by 0.05 e or more.", "A Bader charge is not an oxidation state: in a salt it's usually smaller, and in an alloy it also counts how the atoms share the space.", "Our own script averages the atoms' charges, and gives any maximum of the density on a bond between two like atoms of a non-metal or metalloid to those atoms.", "The remaining notes are on the crystal's structure and ground state.", "r²SCAN binds monovalent Cu in halides too weakly against divalent Cu and the metal, by 0.3 to 0.5 eV for each Cu atom in our tests against measurement. So it makes the real CuCl, CuBr and CuI unstable, and halides with less Cu too stable.", "r²SCAN+rVV10 puts Cu's and Ag's filled d levels too high, so such a compound's gap is typically 0.6 to 1.1 eV too narrow, and can close."], "structure": {"cell": {"a": 8.715, "b": 3.814, "c": 21.041, "beta": 102.14}, "sites": [["N", "4e", 0.1955, 0.0575, 0.1611], ["H", "4e", 0.0444, 0.6601, 0.5816], ["H", "4e", 0.3626, 0.2669, 0.2353], ["H", "4e", 0.4156, 0.685, 0.3219], ["H", "4e", 0.47, 0.0922, 0.9316], ["Cu", "4e", 0.0253, 0.1307, 0.2095], ["C", "4e", 0.1651, 0.5871, 0.6016], ["C", "4e", 0.2827, 0.6418, 0.5674], ["C", "4e", 0.344, 0.1512, 0.1872], ["C", "4e", 0.4365, 0.5493, 0.5942], ["C", "4e", 0.4664, 0.1025, 0.1556], ["Br", "4e", 0.1563, 0.1186, 0.3263], ["Br", "4e", 0.2296, 0.6656, 0.9826]], "relaxed_in": "r²SCAN+rVV10", "starting_structure": "a measured one from the Crystallography Open Database"}, "values": {"mean_charges_e": {"N": -1.31, "H": 0.1, "Cu": 0.56, "C": 0.19, "Br": -0.31}, "charges_of_unlike_sites_e": {"C1": 0.58, "C2": -0.1, "C3": 0.51, "C4": 0.01, "C5": -0.02, "Br1": -0.56, "Br2": -0.06}, "mean_basin_volumes_Å3": {"N": 13.4, "H": 6.2, "Cu": 13.9, "C": 10.4, "Br": 33.3}}, "ground_state": {"method": "r²SCAN+rVV10", "program": "our DFT code", "energy_above_hull_meV_per_atom": 288, "magnetic_order": "none"}, "run_times": {"this_property": ["Our DFT code, r²SCAN+rVV10 single point with Bader charges (52 atoms, 64 k-points): 34 s on 16 vCPUs (AMD EPYC)."]}}